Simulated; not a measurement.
{"step": "cyclo[C(CHO)CHCHCHCH]* → cyclo[C(CO)CHCHCHCH]* + H*", "face": "Rh(100)", "about": "Part of a network of reactions for the thermal atomic layer deposition of Rh on itself. The slab was cut from the crystal at rev-vdW-DF2's lattice (a = 3.811 Å), and is 7.6 Å thick, with its lowest 60% of atoms held. In rev-vdW-DF2 its surface energy is 14% above that of the lowest face that was tried, (111). In rev-vdW-DF2's tests of this slab with Cl, CO and an adatom, a finer k-mesh than the energies' moved an energy of adsorption by up to 0.01 eV (0.6%), a wider cell (where the site was the same) by 0.007 eV (0.4%), and more held layers by 0.02 eV (1.1%), where the percentages are of those energies' mean size.", "method": "Plane-wave PAW DFT in our DFT code. rev-vdW-DF2 made the structures and vibrations, from starts that learned potentials proposed, and r²SCAN+rVV10, optB88-vdW and RPBE are single points on those structures. optB88-vdW is close kin to rev-vdW-DF2, so their agreement shows little, and RPBE has no dispersion, so it binds large fragments too weakly. A star marks what is adsorbed. Each fragment is alone in its cell on a clean face, where a film that grows is crowded and rough. Energies are electronic, with no zero-point energy unless they say so. The slab is Rh80, with its lowest 48 atoms held, in a cell of 1.16 nm² by 25 Å, with a dipole correction. Its k-mesh is 2×2 shifted for structures and 3×3 for energies, which are extrapolated from a Gaussian smearing of 0.2 eV. Each energy had a search for lower electronic states. rev-vdW-DF2's also tested for a magnet, and the other methods have spin only where it found one. Wavenumbers are with the slab held still, so by the reduced mass the stretch of a bond to one of its atoms is too low, by up to about half where that atom is much the lighter. Reactants and products are each at their lowest found, and apart, from runs that aren't among those timed here. Atoms count as bonded within 1.22 times the sum of their covalent radii plus 0.1 Å, and hollows of different stacking aren't told apart.", "search": "The learned potential PET-MAD began 18 scans and 40 guesses with the bonds half made, and refined the lowest, which it also tried at 24 other places. Another learned potential climbed from 32 copies of the lowest tops. DFT tried 4 of the lowest paths, and a lower one may exist. Moves between sites and conformers are taken to be faster than the step. One calculator jumped between all these structures, which is the likely cause of any warning on its trajectory's energy.", "known_errors": ["Against 15 barriers of small molecules on Ru, Rh, Ir and NiAl, derived from measurements (three are those of functionals that match molecular beams, one of them RPBE), the mean absolute error was 0.41 eV (46% of the mean size) in rev-vdW-DF2, 0.50 (55%) in r²SCAN+rVV10, 0.35 (39%) in optB88-vdW and 0.16 (18%) in RPBE. On average rev-vdW-DF2 put the 7 from the gas 0.56 eV (77%) too low, the 5 splittings on the surface 0.29 eV (31%) too low and the 3 recombinations 0.28 eV (22%) too high. In rev-vdW-DF2, 29 differences between them of over 0.2 eV (0.87 on average) were 58% off, and 86% had the right sign. So rev-vdW-DF2 missed our pass mark (0.2 eV and 25%, with differences under 50% off and 85% right in sign). RPBE met it. Trends between faces are barely tested. No measured case had a halogen, a precursor or a large ligand, or was on Mo or a silicide.", "A random 162 steps were searched again on PET-MAD alone, about three times as hard and from another seed. In rev-vdW-DF2 its top was over 0.1 eV lower (about 14% of a typical barrier) in 24, and that much higher in 11. Only 10 of the lower ones were converged saddles that lead to the products, and those were at most 0.5 eV lower.", "As a test of the program alone, VASP made r²SCAN+rVV10 single points on the same structures for 1099 steps of smaller fragments without spin. Its barriers differed from our DFT code's by a mean 0.004 eV (0.6% of their mean size), and by at most 0.03."], "outcome": "The top is a saddle that was converged on DFT's forces, with a negative curvature along its mode. DFT relaxations from its two sides gave the structures before and after it. Those could stop at 0.05 eV/Å, so either may be a shelf and no true minimum.", "top_above_the_reactants_eV": {"rev-vdW-DF2": 0.73, "r²SCAN+rVV10": 0.73, "optB88-vdW": 0.81, "RPBE": 0.81, "range": "0.08 eV, 10% of their mean size (0.08 eV without RPBE)"}, "reaction_energy_eV": {"rev-vdW-DF2": 0.07, "r²SCAN+rVV10": 0.08, "optB88-vdW": 0.09, "RPBE": -0.1, "range": "0.19 eV, of values near zero (0.02 eV without RPBE)", "signs": "differ, but only by RPBE's"}, "rates": {"about": "By transition-state theory, at kT/h over the highest in free energy of the top and the two sides, with no tunnelling, diffusion or count of equivalent paths. Where two fragments meet, a constant is per site, and is to be multiplied by both coverages. The adsorbate's atoms vibrate harmonically on a rigid slab, with imaginary modes and those under 50 cm⁻¹ raised to that, which understates the entropy of what is loosely bound.", "°C": [200, 300, 400], "forward": {"rev-vdW-DF2_zero_point_change_to_the_top_eV": -0.17, "rev-vdW-DF2_prefactor_over_the_top_at_300_°C_per_s": "4.3e+12", "log10_rate_constant_per_s": {"rev-vdW-DF2": [6.7, 7.8, 8.6], "r²SCAN+rVV10": [6.7, 7.8, 8.6], "optB88-vdW": [5.8, 7.0, 7.9], "RPBE": [5.8, 7.1, 8.0], "range": [0.9, 0.8, 0.7], "range_without_RPBE": [0.9, 0.8, 0.7]}}, "backward": {"rev-vdW-DF2_zero_point_change_to_the_top_eV": -0.03, "rev-vdW-DF2_prefactor_over_the_top_at_300_°C_per_s": "1.3e+12", "log10_rate_constant_per_s": {"rev-vdW-DF2": [5.5, 6.6, 7.5], "r²SCAN+rVV10": [5.6, 6.8, 7.6], "optB88-vdW": [4.8, 6.1, 7.0], "RPBE": [2.7, 4.4, 5.6], "range": [2.9, 2.4, 2.0], "range_without_RPBE": [0.8, 0.7, 0.6]}}}, "in_rev-vdW-DF2": {"apart": {"cyclo[C(CHO)CHCHCHCH]*": "O to 1 Rh; C to 1 Rh (×6)", "H*": "H to 2 Rh", "cyclo[C(CO)CHCHCHCH]*": "C to 1 Rh (×6)"}, "along_the_path": {"before": {"eV_against_the_top_on_the_structures_mesh": -0.71, "parting_C2–H3_Å": 1.1, "bonded": "O to 2 Rh; C to 2 Rh (×2); C to 1 Rh (×4)"}, "top": {"eV_against_the_top_on_the_structures_mesh": 0.0, "parting_C2–H3_Å": 1.58, "bonded": "O to 1 Rh; C to 2 Rh (×2); H to 1 Rh; C to 1 Rh (×4)"}, "after": {"eV_against_the_top_on_the_structures_mesh": -0.56, "parting_C2–H3_Å": 2.82, "bonded": "O to 1 Rh; C to 2 Rh (×2); H to 2 Rh; C to 1 Rh (×4)"}}, "at_the_top": {"bonds_to_the_slab_Å": {"O1–Rh(s)": [2.14], "C2–Rh(s)": [2.1, 2.35], "H3–Rh(s)": [1.64], "C4–Rh(s)": [2.36, 2.44], "C5–Rh(s)": [2.09], "C7–Rh(s)": [2.19], "C9–Rh(s)": [2.21], "C11–Rh(s)": [2.1]}, "own_bonds_Å": {"O1–C2": 1.27, "C2–C4": 1.49, "C4–C5": 1.46, "C5–C7": 1.48, "C7–C9": 1.48, "C4–C11": 1.47, "C9–C11": 1.47}, "bader_charge_e": -0.55, "bader_charges_e": {"O1": -1.03, "C2": 0.67, "C4": -0.1, "C5": -0.09, "C7": -0.09, "C9": -0.09, "C11": -0.09}, "work_function_eV": {"clean": 5.37, "with_it": 4.83}, "d_band_centre_of_the_bonded_atoms_when_clean_eV": -1.69, "largest_move_of_a_slab_atom_Å": 0.23, "wavenumbers_cm-1": "743i 105 137 151 238 294 323 358 405 437 521 556 586 611 689 732 736 758 816 855 857 911 941 1003 1093 1146 1236 1241 1268 1308 1354 1745 3019 3031 3058 3062", "structure_Å": "O1 0.00 0.00 2.16; C2 0.94 -0.70 1.68; H3 2.38 -0.09 1.85; C4 0.96 -2.18 1.88; C5 2.13 -3.05 1.99; H6 3.07 -2.74 2.46; C7 1.66 -4.45 2.04; H8 2.19 -5.19 2.65; C9 0.18 -4.42 2.05; H10 -0.37 -5.15 2.66; C11 -0.24 -3.01 2.02; H12 -1.14 -2.65 2.53; Rh(s) -0.56 0.17 0.11; Rh(s) 2.24 0.10 0.23; Rh(s) -0.52 -2.59 -0.01; Rh(s) 2.28 -2.61 -0.04; Rh(s) 2.21 -5.24 0.08; Rh(s) -0.46 -5.22 0.10"}}, "run_times": ["a search for a fragment's poses with the learned potential PET-MAD (92 atoms): 651 s on 16 vCPUs (Intel Xeon).", "a search for a step's saddles with the learned potential PET-MAD (92 atoms): 1,629 s on 16 vCPUs (Intel Xeon).", "rev-vdW-DF2 search for a saddle and its ends in our DFT code, with the learned potential PET-MAD choosing the steps, 2 runs (92 atoms): 954 to 1,629 s each on 16 vCPUs (AMD EPYC).", "rev-vdW-DF2 relaxation of a slab in our DFT code (80 atoms): 67 s on 16 vCPUs (Intel Xeon).", "rev-vdW-DF2 single point on a slab in our DFT code, with a search for lower electronic states, 3 runs (80 to 92 atoms): 36 to 509 s each on 16 vCPUs (AMD EPYC).", "r²SCAN+rVV10 single point on a slab in our DFT code, with a search for lower electronic states, 2 runs (80 to 92 atoms): 157 to 256 s each on 16 vCPUs (AMD EPYC, Intel Xeon).", "optB88-vdW single point on a slab in our DFT code, with a search for lower electronic states, 2 runs (80 to 92 atoms): 99 to 129 s each on 16 vCPUs (AMD EPYC, Intel Xeon).", "RPBE single point on a slab in our DFT code, with a search for lower electronic states, 2 runs (80 to 92 atoms): 102 to 153 s each on 16 vCPUs (Intel Xeon).", "searches for saddles and their ends with a learned potential, and not DFT (92 atoms): 19 s on one shared H100.", "rev-vdW-DF2 force constants of an adsorbate by finite differences in our DFT code, 2 runs (92 atoms): 803 to 1,015 s each on 16 vCPUs (AMD EPYC)."]}